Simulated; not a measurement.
{"formula": "Zr3Ti2Ir3", "space_group": "P6_3/mcm", "property": "electric field gradients and quadrupole couplings", "method": {"name": "r²SCAN", "program": "dft", "known_error": "These runs use the DFT code's usual PAW data, as the ground state did."}, "notes": ["The gradients are for atoms at rest. Vzz is the tensor's principal value of largest size. A coupling is the size of eQVzz/h, for the isotope's tabulated quadrupole moment Q (Stone, IAEA, INDC(NDS)-0833, 2021).", "Spin–orbit coupling is left out, which can move the gradients at and beside Ir. In our tests it moved some heavy elements' by next to nothing, and Bi's in Bi₂Se₃ by over half.", "The gradients are those of the magnetic state, whose order, uneven filling of the orbitals or slight distortion can give a site a gradient or an asymmetry that the structure's symmetry forbids. Where it makes a site's atoms differ, the largest is given. An NQR line leaves out the hyperfine field of that order, which would split it."], "caution": "Some of these results are doubtful; see the notes after them.", "values": {"sites": {"Zr": {"Vzz_1e21_V_per_m2": 2.9, "asymmetry": 0.65, "isotope": "91Zr", "quadrupole_coupling_size_MHz": 12.3, "highest_NQR_line_MHz": 3.46}, "Ti": {"Vzz_1e21_V_per_m2": 2.87, "asymmetry": 0.0, "isotope": "49Ti", "quadrupole_coupling_size_MHz": 17.1, "highest_NQR_line_MHz": 3.67}, "Ir": {"Vzz_1e21_V_per_m2": 5.0, "asymmetry": 0.24, "Vzz_axis": "at right angles to c (towards a neighbouring Zr)", "isotope": "191Ir", "quadrupole_coupling_size_MHz": 98.6, "highest_NQR_line_MHz": 49.8}}}, "structure": {"cell": {"a": 7.897, "c": 5.285}, "sites": [["Zr", "6g", 0.2477, 0, 0.25], ["Ti", "4d", "1/3", "2/3", 0], ["Ir", "6g", 0.5944, 0, 0.25]], "relaxed_in": "r²SCAN", "starting_structure": "a guess, made by putting other elements into another crystal's structure, and relaxing or resizing it with learned potentials"}, "ground_state": {"method": "r²SCAN", "program": "dft", "energy_above_hull_meV_per_atom": 1, "magnetic_order": "antiferromagnetic", "kind_of_order_is_decided_in_this_method": false}, "notes_on_the_results": {"notes": ["By Löwdin's projections in the DFT code, Ir's d orbitals hold 7.99 electrons, and dxy + dx²−y² − (dxz + dyz)/2 − dz² is +0.01, with z along the axis of Vzz. These counts move charge from anions to cations, so they compare only between sites with like neighbours, and to about 0.03 electron. A positive imbalance makes Vzz more positive, but uneven p orbitals, which aren't counted, often outweigh it.", "The gradient at Ir is less sure than the known error says.", "At Zr and Ti, a coarser mesh of k-points may change the gradient by up to a quarter, or by 0.04 × 10²¹ V/m² where it is small.", "The remaining notes are on the crystal's structure and ground state.", "The magnetic order is undecided, since the lowest states are too close to rank with confidence. DFT often gives a metal weak moments that the real one lacks, so this one's may not be real."]}, "run_times": {"this_property": ["r²SCAN single point with electric field gradients (16 atoms, 768 k-points, spin-polarised): 5.3 min on 4 vCPUs (Intel Xeon).", "r²SCAN single point with electric field gradients on a coarser k-mesh as a check (16 atoms, 490 k-points, spin-polarised): 6.4 min on 4 vCPUs (Intel Xeon).", "r²SCAN single point (16 atoms, 490 k-points, spin-polarised): 93 s on 16 vCPUs (AMD EPYC).", "Together these used 72 vCPU-minutes."]}}